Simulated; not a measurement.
{"formula": "CoRhTiSe4", "space_group": "Cm", "property": "magnetic ground state among collinear orders", "method": {"name": "r²SCAN", "program": "dft", "known_error": "On insulators without a U in our tests, it told rightly whether a magnet has a net moment or is an antiferromagnet in 124 of 135, missed measured ordered moments by 0.4 μB on average, and gave an order to 9 of 22 that really have none. Its competing phases and elements may have used any of our builds. Put on one zero, their energies agreed within 0.13 meV per atom in nine of ten, but about one magnetic run in fifty ended in another state."}, "notes": ["The moments are spins alone, and a site's is that within a sphere whose radius is about 0.4 of its atom's shortest bond.", "r²SCAN's large moments can open a gap in a chalcogenide or pnictide of Fe, Co or Ni that is really a metal, as FeSe is, though a real gap may also be over twice as wide.", "r²SCAN puts the magnetic metals Cr, Fe and Co too low in energy beside many of their compounds, so this crystal's energy above the hull may be too high."], "caution": "Some of these results are doubtful; see the notes after them.", "structure": {"cell": {"a": 13.303, "b": 3.647, "c": 6.089, "beta": 117.6}, "sites": [["Co", "2a", 0, 0, 0], ["Rh", "2a", 0.2838, 0, 0.2926], ["Ti", "2a", 0.7711, 0, 0.6916], ["Se", "2a", 0.1369, 0, 0.4398], ["Se", "2a", 0.3861, 0, 0.0287], ["Se", "2a", 0.667, 0, 0.9903], ["Se", "2a", 0.9167, 0, 0.5502]], "relaxed_in": "r²SCAN", "starting_structure": "a calculated one from the Open Quantum Materials Database"}, "values": {"magnetic_order": "antiferromagnetic", "kind_of_order_is_decided_in_this_method": false, "net_moment_μB_per_formula_unit": 0.0, "site_moments_μB": {"Co": [1.73, -1.73], "Ti": [0.06, -0.06]}, "list_of_orders": [{"order": "parallel spins", "energy_meV_per_magnetic_atom": 0}, {"order": "the ground state's order (spins opposed in none of the Co–Co pairs at 3.65 Å, all at 6.09 Å, none at 6.86 Å and all at 6.90 Å)", "energy_meV_per_magnetic_atom": 0.2}, {"order": "spins opposed in none of the Co–Co pairs at 3.65 Å, all at 6.09 Å, half at 6.86 Å and half at 6.90 Å", "energy_meV_per_magnetic_atom": 4.3}, {"order": "spins opposed in none of the Co–Co pairs at 3.65 Å, all at 6.09 Å, all at 6.86 Å and none at 6.90 Å", "energy_meV_per_magnetic_atom": 7.2}, {"order": "spins opposed in all of the Co–Co pairs at 3.65 Å, none at 6.09 Å, half at 6.86 Å and half at 6.90 Å", "energy_meV_per_magnetic_atom": 12.6}]}, "ground_state": {"method": "r²SCAN", "program": "dft", "energy_above_hull_meV_per_atom": 12}, "notes_on_the_results": {"notes": ["The lowest orders lie so close that the rougher and the final runs rank them differently, so the kind of order isn't decided.", "By their coarse meshes of k-points, the list's energies can be several meV off.", "In a separate calculation of its elastic constants at 0 K, a strain lowered the structure's energy, so it came out mechanically unstable. These values are for it undistorted.", "Spins are parallel out to 3.65 Å, and opposed in all of the Co–Co pairs at 6.09 Å and in none at 6.86 Å.", "This is the lowest state found from 13 collinear starts. The list's distances and energies, per Co, are from rougher runs with fewer k-points, on the structure relaxed from parallel spins. With the full k-points, and relaxed only where that promised a gain, this state lies 1.0 meV per Co below parallel spins. Relaxing this order promised next to no gain, so its structure is the one to which the parallel start relaxed. The list leaves out further states, from +9.7 up."]}}